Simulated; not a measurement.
{"formula": "Cu2GeTe3", "space_group": "Imm2", "property": "dilute substitutional solute", "of": {"solute": "Ir"}, "method": {"name": "r²SCAN+rVV10 supercell, relaxed in a fixed cell and corrected for its strain", "program": "dft", "known_error": "In pure non-magnetic metals, plain r²SCAN missed 22 measured heats of solution by 0.13 eV on average and up to 0.5, 32 changes of volume by 0.6 Å³ and up to 3.8, with transition metals' the worst, and 18 bindings with a vacancy by 0.07 eV and up to 0.2, and all three heats at saturation were 0.3 to 0.7 eV too high; no compound was checked."}, "notes": ["One atom of Ir took the place of one of Ge or Cu or Te in a supercell of 48 atoms that repeats every 10.4 Å, and the atoms were relaxed in the fixed cell. Each of four unlike sites was calculated.", "An element's sites are numbered in the order in which the structure lists them.", "The values leave out spin–orbit coupling.", "The remaining notes are on the crystal's structure and ground state.", "r²SCAN+rVV10 puts Cu's and Ag's filled d levels too high, so such a compound's gap is typically 0.6 to 1.1 eV too narrow, and can close."], "values": {"replaces": "Ge", "heat_of_solution_from_its_element_eV": 0.59, "chemical_potential_of_the_replaced_atom_for_that_heat_from_its_element_eV": -0.14, "heat_of_solution_at_saturation_eV": 1.96, "change_of_volume_Å3_per_solute_atom": -10.2}, "structure": {"cell": {"a": 4.272, "b": 12.591, "c": 5.883}, "sites": [["Cu", "4d", 0, 0.3326, 0], ["Ge", "2a", 0, 0, 0.0245], ["Te", "2b", 0, 0.5, 0.2434], ["Te", "4d", 0, 0.1729, 0.2673]], "relaxed_in": "r²SCAN+rVV10", "starting_structure": "a calculated one from the Materials Project"}, "ground_state": {"method": "r²SCAN+rVV10", "program": "dft", "energy_above_hull_meV_per_atom": 15, "magnetic_order": "none"}, "notes_on_the_results": {"notes": ["Its heat of solution on Ge is 0.59 eV, counted from fcc Ir (space group Fm-3m). That is for the growth of the host that favours the solute most, with a chemical potential, counted from the element at 0 K, of −0.14 eV for Ge, in equilibrium with elemental Te and solid GeTe from Alexandria. The heat would be 1.13 eV on Cu, 1.98 eV on Te1 and 3.42 eV on Te2, in the growth that favours each. So those differences needn't be site preferences. The Ir prefers the site of Ge to that of Cu by 0.54 eV where the host is grown poorest in Ge or Cu or Te. At saturation the heat on Ge is 1.96 eV, with chemical potentials, counted from the elements at 0 K, of −1.36 eV for Ir and −0.14 eV for Ge, in equilibrium with elemental Te, solid GeTe from Alexandria and solid Ge₃Ir₂Te₃ from Alexandria. That heat depends on how stable solid GeTe and solid Ge₃Ir₂Te₃ really are, for which only a predicted structure was used. The higher the heat at saturation, the less dissolves.", "With the Ir on Ge, relaxing moves the nearest atoms: 4 Te by 0.11 Å inwards on average. The Ir ends 0.12 Å off the site, and as nearest neighbours has 4 Te at 2.54 Å. By the cell's stress and the host's bulk modulus, each atom of Ir would shrink the crystal by 10.2 Å³, or 39% of a mean atom's volume. The Ir has next to no moment.", "On Cu the Ir would change the volume by +4.0 Å³, and has 4 Te at 2.50 to 2.54 Å. On Te1 it would change the volume by −21.0 Å³, and has 2 Ge at 2.33 Å and 2 Cu at 2.47 Å. On Te2 it would change the volume by −16.3 Å³, and has 1 Ge at 2.25 Å and 3 Cu at 2.44 Å.", "No site between the atoms was calculated. Each cell was relaxed again after the Ir had been pushed 0.3 Å off its place, so that no symmetry could hold it. That gained no more than 0.02 eV. A lower form may still have been missed. Zero-point motion and the entropy of vibrations are left out."]}, "run_times": {"this_property": ["Choice of a supercell: 3 s on 16 vCPUs (AMD EPYC).", "r²SCAN+rVV10 single point (6 atoms, 1,024 k-points): 24 s on 4 vCPUs (Intel Xeon 6975P-C).", "r²SCAN+rVV10 single point, 10 runs: from 11 s (6 atoms, 1,024 k-points) to 3.1 min (48 atoms, 128 k-points) on 16 vCPUs, summing to 15 min.", "r²SCAN+rVV10 relaxation in a fixed cell, 12 runs (48 atoms, 16 k-points): from 41 s (5 steps) to 1.9 min (7 steps) on 16 vCPUs (AMD EPYC), summing to 13 min.", "Together these used 7.4 vCPU-hours.", "Its runs, timed or not, include those on the perfect crystal, but not any shared ones behind its elements' energies and its competing phases."]}}